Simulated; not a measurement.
{"formula": "LaAu3Ga2", "space_group": "C2/m", "property": "orbital make-up of the electronic states", "method": {"name": "r²SCAN, with Löwdin's projections of the states", "program": "our DFT code", "known_error": "In our tests on 61 crystals, our DFT code and VASP agreed within 0.05 eV on a centre and 1 point on a share nine times in ten, but another choice of orbitals often changes a share by 10 to 60% of itself, and typically moves a centre by 0.1 eV, or by 0.3 for an early metal's d and 0.7 for a metal's p."}, "notes": ["Our DFT code projects the states on free atoms' orbitals, made orthogonal by Löwdin's method, and our own script averages over energy, so counts and shares are approximate.", "A shell's centre is the mean energy of the middle 80% of its filled states, over all its element's atoms, and its marks are the means around their 10% and 90% points. Its count includes its share of the bonds, so a formally empty shell has one too.", "Energies are from the Fermi level, and states are counted down to −12 eV, or −17 for La 5d, Ga 4s and Ga 4p. A shell may have gaps between its marks, so its centre is a mean and needn't be a level. Weight in a distant band can pull a mark far out, and the centre too.", "Densities of states are of both spins, and are converged to about 5%, except beside narrow peaks and in dips. Those at the Fermi level are averaged over about 0.1 eV, so beside a steep edge they take in its tail.", "The rest of the states lies in shells that aren't named, such as most elements' outer s, or in no orbital, as between the atoms. Most metals' empty p shells aren't projected on, so their neighbours' counts and shares take in part of that weight.", "The d shell of La is wide enough to take in part of the neighbours' states, so its weight in the filled states and at the Fermi level can be too high.", "The f shell of La is empty in the free atom, so its count is mixed in from other states, and its weight in the filled states and at the Fermi level depends much on the projection.", "These states are calculated without spin–orbit coupling, which would split Au 5d."], "values": {"filled_shells": {"La 5d": {"electrons_per_atom": 2.1, "centre_eV": -2.59, "lower_mark_eV": -6.9, "upper_mark_eV": -0.2}, "La 4f": {"electrons_per_atom": 0.2, "centre_eV": -2.09, "lower_mark_eV": -5.4, "upper_mark_eV": -0.2}, "Au 5d": {"electrons_per_atom": 9.6, "centre_eV": -4.78, "lower_mark_eV": -6.1, "upper_mark_eV": -3.4}, "Ga 4s": {"electrons_per_atom": 1.3, "centre_eV": -6.77, "lower_mark_eV": -9.0, "upper_mark_eV": -1.6}, "Ga 4p": {"electrons_per_atom": 2.4, "centre_eV": -3.18, "lower_mark_eV": -6.7, "upper_mark_eV": -0.4}}, "states_at_the_fermi_level_per_eV_per_atom": 0.49, "mean_states_per_eV_per_atom_in_ranges_from_the_fermi_level": {"−1.5 to 0 eV": 0.43, "−0.3 to 0 eV": 0.52, "0 to 0.3 eV": 0.45, "0 to 1.5 eV": 0.39}, "shares_at_the_fermi_level_percent": {"Ga 4p": 38, "La 5d": 31, "Au 5d": 12, "Ga 4s": 4, "La 4f": 3, "the rest": 11}, "states_at_the_fermi_level_per_eV_per_atom_of_its_element": {"La 5d": 0.9, "La 4f": 0.098, "Au 5d": 0.12, "Ga 4s": 0.054, "Ga 4p": 0.56}}, "structure": {"cell": {"a": 16.885, "b": 4.419, "c": 7.496, "beta": 117.17}, "sites": [["La", "4i", 0.1507, 0, 0.2218], ["Au", "4i", 0.0349, 0, 0.7081], ["Au", "4i", 0.3193, 0, 0.0634], ["Au", "4i", 0.3792, 0, 0.4929], ["Ga", "4i", 0.191, 0, 0.7063], ["Ga", "4i", 0.4878, 0, 0.1518]], "relaxed_in": "r²SCAN", "starting_structure": "a calculated one from the Alexandria database"}, "ground_state": {"method": "r²SCAN", "program": "our DFT code", "energy_above_hull_meV_per_atom": 58, "magnetic_order": "none"}, "notes_on_the_results": {"notes": ["Within 1.5 eV of the Fermi level the density of states, per eV and atom and averaged over about 0.1 eV, is highest (0.53) at −0.15 eV. Within 1.5 eV of the Fermi level it is lowest (0.28) at +1.00 eV.", "The remaining notes are on the crystal's structure and ground state.", "Another structure of this formula, one from Alexandria in space group C2/m too but with its atoms arranged differently, lies 45 meV per atom below the crystal."]}, "run_times": {"this_property": ["Our DFT code, r²SCAN single point with density of states (12 atoms, 486 k-points, 2,560-point k-mesh for the density of states): 2.1 min on 16 vCPUs (Intel Xeon)."]}}